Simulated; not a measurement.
{"formula": "ZrNiSn", "space_group": "P6_3mc", "property": "Mössbauer parameters", "of": {"nucleus": "119Sn"}, "method": {"name": "r²SCAN", "program": "dft", "known_error": "In our tests its isomer shifts missed 27 measured ones by 0.12 mm/s on average, and its splittings were typically a quarter off, and too large for tin(II)."}, "notes": ["The parameters are for atoms at rest. Velocities are for the γ ray of 23.87 keV. The splitting has the sign of eQVzz, for the excited level's tabulated quadrupole moment Q of −132 mb (Stone, IAEA, INDC(NDS)-0833, 2021).", "The isomer shift is against CaSnO₃ or SnO₂, from the density at the nucleus by a straight line that is fitted to the measured shifts of 27 sites. How well it ranks similar crystals hasn't been tested.", "Spin–orbit coupling is left out, which can move the gradients at and beside Sn. In our tests it moved some heavy elements' by next to nothing, and Bi's in Bi₂Se₃ by over half."], "values": {"sites": {"Sn": {"isomer_shift_mm_per_s": 1.52, "quadrupole_splitting_mm_per_s": -0.64, "Vzz_1e21_V_per_m2": 7.78, "asymmetry": 0, "Vzz_axis": "along c (towards a neighbouring Ni)"}}}, "structure": {"cell": {"a": 4.31, "c": 6.894}, "sites": [["Zr", "2a", 0, 0, 0], ["Ni", "2b", "1/3", "2/3", 0.1423], ["Sn", "2b", "1/3", "2/3", 0.7564]], "relaxed_in": "r²SCAN", "starting_structure": "a calculated one from the Open Quantum Materials Database"}, "ground_state": {"method": "r²SCAN", "program": "dft", "energy_above_hull_meV_per_atom": 111, "magnetic_order": "none"}, "notes_on_the_results": {"notes": ["By Löwdin's projections, Sn's valence shell holds 1.36 s and 3.29 p electrons, of which the p orbital along the axis of Vzz holds 1.03 electrons, and the two across it 1.13 each on average. These counts move charge from anions to cations, so they compare only between sites with like neighbours, and to about 0.03 electron. In our tests an imbalance of under 0.2 electron followed the gradient poorly. In a few test crystals an s electron was worth about +3.6 mm/s of shift, and a p electron −0.4.", "The remaining notes are on the crystal's structure and ground state.", "The crystal lies 111 meV per atom above another structure of this formula, one from the Materials Project in space group F-43m."]}, "run_times": {"this_property": ["r²SCAN single point with electric field gradients, 2 runs (6 atoms): 59 s (2,025 k-points) and 1.9 min (4,332 k-points) on 4 vCPUs (Intel Xeon).", "r²SCAN single point (6 atoms, 1,008 k-points): 44 s on 4 vCPUs (Intel Xeon).", "Together these used 14 vCPU-minutes."]}}